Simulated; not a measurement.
{"formula": "Ta5Fe", "space_group": "P4/mmm", "property": "magnetic ground state among collinear orders", "method": {"name": "r²SCAN", "program": "dft", "known_error": "On metals of V to Ni other than oxides and halides in our tests, it told rightly whether a magnet has a net moment or is an antiferromagnet in 82 of 96, made strong magnets' net moments 14% too large on average, and gave moments to 13 of 22 that have no magnetic order. Its competing phases and elements may have used any of our builds. Put on one zero, their energies agreed within 0.13 meV per atom in nine of ten, but about one magnetic run in fifty ended in another state."}, "notes": ["The moments are spins alone, and a site's is that within a sphere whose radius is about 0.4 of its atom's shortest bond.", "A label such as Ta2 counts that element's sites, in the structure's order.", "The values with spin–orbit coupling rest on a further run, with no atom moved and the spins started along c. All the others leave it out.", "r²SCAN puts the magnetic metals Cr, Fe and Co too low in energy beside many of their compounds, so one that has been made can seem unstable, most of all where that element is among its competing phases.", "Plain r²SCAN's moments in the antiferromagnetic metals that we tested were about right where the measured ones are large, but 1 to 2 μB too high where those are about 2 μB or less. Plain r²SCAN also gives moments, small or large, to many metals that have no magnetic order."], "caution": "Some of these results are doubtful; see the notes after them.", "values": {"magnetic_order": "antiferromagnetic", "kind_of_order_is_decided_in_this_method": true, "net_moment_μB_per_formula_unit": 0.0, "site_moments_μB": {"Ta2": [0.25, -0.25], "Ta3": [0.04, -0.04], "Fe": [1.74, -1.74]}, "with_spin_orbit": {"sizes_of_spin_moments_μB": {"Ta": {"from": 0.0, "to": 0.25}, "Fe": 1.74}}, "without_it_on_the_same_k_points": {"sizes_of_spin_moments_μB": {"Ta": {"from": 0.0, "to": 0.25}, "Fe": 1.73}}, "list_of_orders": [{"order": "the ground state's order (spins opposed in none of the Fe–Fe pairs at 3.21 Å, none at 4.53 Å and all at 9.85 Å)", "energy_meV_per_magnetic_atom": -9.9}, {"order": "spins opposed in none of the Fe–Fe pairs at 3.21 Å, none at 4.53 Å and half at 9.85 Å", "energy_meV_per_magnetic_atom": -2.0}, {"order": "parallel spins", "energy_meV_per_magnetic_atom": 0}, {"order": "spins opposed in half of the Fe–Fe pairs at 3.21 Å, all at 4.53 Å and none at 9.85 Å", "energy_meV_per_magnetic_atom": 79}, {"order": "spins opposed in all of the Fe–Fe pairs at 3.21 Å, none at 4.53 Å and none at 9.85 Å", "energy_meV_per_magnetic_atom": 137}]}, "structure": {"cell": {"a": 3.206, "c": 9.849}, "sites": [["Ta", "1a", 0, 0, 0], ["Ta", "2g", 0, 0, 0.3486], ["Ta", "2h", 0.5, 0.5, 0.1724], ["Fe", "1d", 0.5, 0.5, 0.5]], "relaxed_in": "r²SCAN", "starting_structure": "a calculated one from the Alexandria database"}, "ground_state": {"method": "r²SCAN", "program": "dft", "energy_above_hull_meV_per_atom": 38}, "notes_on_the_results": {"notes": ["By their coarse meshes of k-points, the list's energies can be several meV off.", "Spins are parallel out to 9.62 Å, and opposed in all of the Fe–Fe pairs at 9.85 Å and in none at 10.14 Å. The spins form alternating (001) layers, 9.8 Å apart.", "This is the lowest state found from 13 collinear starts. The list's distances and energies, per Fe, are from rougher runs with fewer k-points, on the structure relaxed from parallel spins. With the full k-points, and relaxed only where that promised a gain, this state lies 4.1 meV per Fe below parallel spins. Relaxing this order promised next to no gain, so its structure is the one to which the parallel start relaxed. The list leaves out further states, from +80 up."]}}